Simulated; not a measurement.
{"formula": "SnS2", "space_group": "R-3m", "property": "Seebeck coefficient against doping and temperature", "of": {"carriers": "electrons"}, "method": {"name": "Boltzmann equation at a constant relaxation time, on HSE06's bands with spin–orbit coupling, as our own script fitted them to its levels and r²SCAN's", "program": "The DFT code and BoltzTraP2 26.3.1", "known_error": "In our only tests with gaps over 1 eV in r²SCAN, on three oxides and TiCoSb, whose gaps reach 2.2 eV, it fell short of all 14 measured coefficients, typically by a third."}, "notes": ["BoltzTraP2 interpolated the bands from 544 k-points that symmetry leaves distinct, and misses further points near the edges by about 1 meV.", "Each mass is that of one parabolic band with as many electrons and the same conductivity or Seebeck coefficient.", "The values without an axis are for grains of all orientations side by side.", "While one sign of carrier conducts, the coefficient depends on how the relaxation time changes with energy, and not on its length. The second set of values has scattering in proportion to the density of states, which in doped crystals missed measurements by more, nearly always falling short, and sometimes had the wrong sign.", "The highest power factor is sought among the dopings of 10¹⁷ to 10²¹ per cm³ that give the coefficient the carriers' own sign, and leave the Fermi level within 0.5 eV of the gap.", "Doping only moves the Fermi level in the static crystal's bands, which is crude at 10²¹ per cm³. Phonon drag and polarons are left out, and whether the crystal can be so doped or so heated isn't calculated.", "The remaining notes are on the crystal's structure and ground state.", "A crystal with this formula and space group has been made, but this one began from another, predicted structure, and needn't have the same arrangement of atoms.", "The gap in r²SCAN+rVV10 is typically 20 to 30% too narrow, by our tests."], "structure": {"cell": {"a": 3.651, "c": 20.068}, "sites": [["Sn", "3a", 0, 0, 0], ["S", "6c", 0, 0, 0.4065]], "relaxed_in": "r²SCAN+rVV10", "starting_structure": "a calculated one from the Open Quantum Materials Database"}, "values": {"net_doping_per_cm3": [1e+18, 1e+19, 1e+20, 1e+21], "seebeck_coefficient_microvolt_per_K": {"300 K": [-540, -343, -159, -47], "600 K": [-632, -434, -241, -86], "900 K": [-685, -487, -292, -117]}, "seebeck_coefficient_with_scattering_by_density_of_states_microvolt_per_K": {"300 K": [-491, -295, -120, -26], "600 K": [-580, -382, -192, -58], "900 K": [-634, -436, -242, -87]}, "seebeck_coefficient_by_axis_microvolt_per_K": {"a": {"300 K": [-540, -343, -160, -49], "600 K": [-633, -436, -243, -89], "900 K": [-688, -490, -294, -120]}, "c": {"300 K": [-536, -339, -153, -16], "600 K": [-611, -413, -218, -41], "900 K": [-648, -450, -253, -65]}}, "conductivity_over_relaxation_time_1e18_per_ohm_m_s": {"300 K": [0.056, 0.56, 5.6, 51], "600 K": [0.055, 0.55, 5.4, 50], "900 K": [0.053, 0.53, 5.2, 49]}, "conductivity_over_relaxation_time_by_axis_1e18_per_ohm_m_s": {"a": {"300 K": [0.078, 0.77, 7.7, 72], "600 K": [0.076, 0.76, 7.5, 71], "900 K": [0.074, 0.73, 7.3, 70]}, "c": {"300 K": [0.014, 0.14, 1.4, 8.7], "600 K": [0.013, 0.13, 1.2, 7.7], "900 K": [0.011, 0.11, 1.0, 6.8]}}, "fermi_level_above_the_conduction_band_bottom_eV": {"300 K": [-0.1, -0.04, 0.04, 0.23], "600 K": [-0.25, -0.13, 0.0, 0.22], "900 K": [-0.42, -0.25, -0.06, 0.21]}, "conductivity_mass_in_electron_masses": {"300 K": [0.5, 0.5, 0.5, 0.55], "600 K": [0.52, 0.52, 0.52, 0.56], "900 K": [0.54, 0.54, 0.54, 0.58]}, "seebeck_mass_in_electron_masses": {"300 K": [1.4, 1.4, 1.4, 1.6], "600 K": [1.5, 1.5, 1.5, 1.5], "900 K": [1.5, 1.5, 1.5, 1.5]}, "highest_power_factor_over_relaxation_time_1e10_W_per_m_K2_s": {"300 K": 14, "600 K": 41, "900 K": 70}, "doping_at_that_power_factor_per_cm3": {"300 K": 1e+20, "600 K": 5e+20, "900 K": 6e+20}, "seebeck_coefficient_at_that_power_factor_microvolt_per_K": {"300 K": -133, "600 K": -130, "900 K": -148}, "gap_of_these_bands_eV": 2.31}, "ground_state": {"method": "r²SCAN+rVV10", "program": "dft", "energy_above_hull_meV_per_atom": 26, "magnetic_order": "none"}, "notes_on_the_results": {"notes": ["The bands are r²SCAN's, corrected by a fit to HSE06's own levels at 78 k-points. Near the edges the fit misses a point that is left out of it by about 8 meV, on average.", "The bands have a gap of 2.31 eV, against a gap of 1.81 eV in r²SCAN with spin–orbit coupling.", "Within 0.3 eV of their bottom, the conduction bands have minima at the zone-boundary point k = (0.5, 0, 0.5) (3 valleys). Here k is in the reciprocal axes of the conventional cell. Near the valence band's top the fit misses one of HSE06's own levels by 27 meV. Valleys with a barrier of under 15 meV between them count as one.", "The remaining notes are on the crystal's structure and ground state.", "The crystal lies 26 meV per atom above another structure of this formula, a measured one (COD 7038079) in space group P-3m1."]}, "run_times": {"this_property": ["r²SCAN single point, 2 runs (3 atoms): 5 s (196 k-points) and 6 s (500 k-points) on 4 vCPUs (AMD EPYC).", "r²SCAN single point with band energies, 4 runs (3 atoms, 196 k-points): from 5 s (bands at 96 k-points) to 6 s (bands at 24 k-points) on 4 vCPUs (AMD EPYC), summing to 22 s.", "r²SCAN+SOC single point with band energies, 4 runs (3 atoms, 196 k-points): from 8 s (bands at 6 k-points) to 13 s (bands at 58 k-points) on 4 vCPUs (Intel Xeon), summing to 38 s.", "r²SCAN+SOC single point with band energies, 2 runs (3 atoms, 196 k-points): 12 s (bands at 267 k-points) and 14 s (bands at 260 k-points) on 16 vCPUs (Intel Xeon).", "Gaussian-process model of a hybrid's correction to the bands, 4 runs: 2 s each on 4 vCPUs (AMD EPYC), summing to 8 s.", "HSE06+SOC single point with band energies, 3 runs (3 atoms, 64 k-points, light settings): from 11 s (bands at 28 k-points) to 21 s (bands at 20 k-points) on 16 vCPUs, summing to 47 s.", "BoltzTraP2, band interpolation and Boltzmann transport (3 atoms, 6 bands, 544 irreducible k-points): 8 s on 4 vCPUs (AMD EPYC).", "BoltzTraP2, band interpolation and search for valleys (3 atoms, 6 bands, 544 irreducible k-points): 6 s on 4 vCPUs (AMD EPYC).", "Together these used 26 vCPU-minutes."]}}